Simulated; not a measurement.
{"formula": "PbPd(BO3)2", "space_group": "R-3", "property": "band gap", "method": {"name": "HSE06, without phonons or spin–orbit coupling, but for the values that name the coupling", "program": "dft", "known_error": "We have no test on such crystals, and in our tests on nine compounds of Pd, Pt or Ir without moments, none an oxide, fluoride or chloride, HSE06 missed the measured gap by 0.3 eV on average, either way."}, "notes": ["If this gap lies between the filled and the empty d levels of Pd, excitations within that shell can absorb light far below it.", "HSE06's band edges were sought on its k-mesh, at points where the ground state's bands lie at or near their edges, and where its own levels pointed to a narrower gap. So a place that symmetry doesn't fix is usually taken from those bands, and is only rough.", "The change that spin–orbit coupling makes to the gap is from HSE06 made self-consistent with it.", "Coordinates of k are in the reciprocal axes of the conventional cell."], "values": {"band_gap_eV": 2.7, "gap_type": "indirect", "valence_top_at": "near k = (0.22, 0.22, 0.67)", "conduction_bottom_at": "zone-boundary point k = (0.5, 0, 0.5)", "least_direct_gap_eV": 2.78, "least_direct_gap_at": "near k = (0.09, 0.33, 0.22)", "band_gap_with_spin_orbit_eV": 2.67, "least_direct_gap_with_spin_orbit_eV": 2.76}, "structure": {"cell": {"a": 4.854, "c": 17.006}, "sites": [["Pb", "3a", 0, 0, 0], ["Pd", "3b", 0, 0, 0.5], ["B", "6c", 0, 0, 0.2294], ["O", "18f", 0.0332, 0.405, 0.9014]], "relaxed_in": "r²SCAN", "starting_structure": "a calculated one from the Alexandria database"}, "ground_state": {"method": "r²SCAN", "program": "dft", "energy_above_hull_meV_per_atom": 40, "band_gap_eV": 1.71, "band_gap_with_spin_orbit_eV": 1.69, "magnetic_order": "none"}, "run_times": {"this_property": ["HSE06 single point with band energies, 2 runs (10 atoms): 9 s (36 k-points, bands at 3 k-points) and 20 s (81 k-points, bands at 4 k-points) on 16 vCPUs (Intel Xeon).", "HSE06+SOC single point with band energies (10 atoms, 36 k-points, bands at 3 k-points): 1.7 min on 16 vCPUs (Intel Xeon).", "Together these used 34 vCPU-minutes."]}}